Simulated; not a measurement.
{"step": "H2* → 2 H*", "covered_by": "Si*, 15 in the cell, or 12.1 a nm²", "face": "tetragonal WSi₂(112)", "about": "Part of a network of reactions for the thermal atomic layer deposition of WSi2 on itself. The slab was cut from the crystal at rev-vdW-DF2's lattice (a = 3.226, c = 7.858 Å), and is 8.4 Å thick, with its lowest 57% of atoms held and Si outermost. In rev-vdW-DF2 it had the lowest surface energy of 19 endings of 9 low-index faces that aren't polar, each in its smallest cell, at chemical potentials midway between those of the film's equilibria with its two neighbouring solids. In rev-vdW-DF2's tests of this slab with Cl, CO and an adatom, a finer k-mesh than the energies' moved an energy of adsorption by up to 0.005 eV (0.3%), a wider cell (where the site was the same) by 0.04 eV (2.4%), and more held layers by 0.09 eV (5.5%), where the percentages are of those energies' mean size. Its outer atoms shift off their symmetric places, in patterns that lie within 0.02 eV a cell of one another. The film is taken to be this form of the crystal, though it may grow in another, or be amorphous.", "method": "Plane-wave PAW DFT in our DFT code. rev-vdW-DF2 made the structures and vibrations, from starts that learned potentials proposed, and r²SCAN+rVV10, optB88-vdW and RPBE are single points on those structures. optB88-vdW is close kin to rev-vdW-DF2, so their agreement shows little. RPBE has no dispersion, so it binds large fragments too weakly, to the slab and to each other. A star marks what is adsorbed. Energies are electronic, with no zero-point energy unless they say so. PET-MAD ran with D3 dispersion. The slab is W24Si60, with its lowest 48 atoms held, in a cell of 1.24 nm² by 25 Å, with a dipole correction. Its k-mesh is 2×2 shifted for structures and 3×3 for energies, which are extrapolated from a Gaussian smearing of 0.2 eV. Each energy had a search for lower electronic states. rev-vdW-DF2's also tested for a magnet, and the other methods have spin only where it found one. In a bond or a structure the slab's atoms are marked (s) and the layer's (l), and z is from the slab's highest atom under the layer alone. Atoms count as bonded within 1.22 times the sum of their covalent radii plus 0.1 Å, and hollows of different stacking aren't told apart. Wavenumbers are with the slab held still, so by the reduced mass the stretch of a bond to one of its atoms is too low, by up to about half where that atom is much the lighter. The layer is held still too, so the stretch of a heavy atom's bond to one of its light atoms can be several times too low. The layer serves as the surface. Its atoms stay near their places in the lowest arrangement found in which all touch the slab, and none of the slab's moves by over about 1.8 Å. Each energy is taken against that layer alone. Whatever the equation names is added to the whole layer. Whether such a layer would form, or last at a process's temperature, isn't tested here. Each reactant and product is at its lowest found, in a cell of its own with the whole layer. But H2* was sought by landing the free molecule, so a lower form may lie behind a barrier. A path may pass through such a form, and the values still count from the given one.", "the_layer_alone_in_rev-vdW-DF2": {"copies_by_their_bonds": {"Si to 1 Si": 9, "Si to 3 Si and 1 W": 6}, "contacts_of_bonding_length_between_copies": {"Si–Si": 30}}, "search": "The learned potential PET-MAD began 18 scans and 40 guesses with the bonds half made, and refined the lowest. DFT tried 3 of its lowest paths, and a lower one may exist. Moves between sites are taken to be faster than the step.", "known_errors": ["Against 15 barriers of small molecules on Ru, Rh, Ir and NiAl, derived from measurements (three are those of functionals that match molecular beams, one of them RPBE), the mean absolute error was 0.41 eV (46% of the mean size) in rev-vdW-DF2, 0.50 (55%) in r²SCAN+rVV10, 0.35 (39%) in optB88-vdW and 0.16 (18%) in RPBE. On average rev-vdW-DF2 put the 7 from the gas 0.56 eV (77%) too low, the 5 splittings on the surface 0.29 eV (31%) too low and the 3 recombinations 0.28 eV (22%) too high. In rev-vdW-DF2, 29 differences between them of over 0.2 eV (0.87 on average) were 58% off, and 86% had the right sign. So rev-vdW-DF2 missed our pass mark (0.2 eV and 25%, with differences under 50% off and 85% right in sign). RPBE met it. Trends between faces are barely tested. No measured case had a halogen, a precursor or a large ligand, or was on Mo or a silicide.", "That check is of clean faces. Among spectators only two values were checked, water's binding among O on Ru and CO's barrier to burning among O on Rh (with 0.44 of a layer, against the measured 0.5), and the mean absolute error was 0.18 eV (20% of the mean size) in rev-vdW-DF2, 0.33 (37%) in r²SCAN+rVV10, 0.18 (21%) in optB88-vdW and 0.27 (30%) in RPBE. These are too few for a pass.", "A lower arrangement may exist. A fragment that is no step's reactant has seldom had such a start.", "Of 161 random states and tops on covered faces, a search twice as long from another seed found one lower by over 0.1 eV for 29 (18%), by 1.12 eV at most, and only a higher one for 25. It found one for 1 of the 2 that had none.", "In 14 random cases with no spin in the narrower cells, VASP's r²SCAN+rVV10 gave the saddles' heights over their two ends within 0.008 eV of this program's on average (1.0% of their mean size), and 0.04 eV at worst."], "outcome": "The top is a saddle that was converged on DFT's forces, with a negative curvature along its mode. DFT relaxations from its two sides gave the structures before and after it. Those could stop at 0.05 eV/Å, so either may be a shelf and no true minimum.", "top_above_the_reactants_eV": {"covered": {"rev-vdW-DF2": 0.95, "r²SCAN+rVV10": 1.0, "optB88-vdW": 0.99, "RPBE": 1.15, "range": "0.20 eV, 20% of their mean size (0.05 eV without RPBE)"}, "clean": {"rev-vdW-DF2": 0.65, "r²SCAN+rVV10": 0.6, "optB88-vdW": 0.72, "RPBE": 0.73}}, "top_above_the_free_molecule_eV": {"covered": {"rev-vdW-DF2": 0.88, "r²SCAN+rVV10": 0.93, "optB88-vdW": 0.91, "RPBE": 1.19, "range": "0.31 eV, 32% of their mean size (0.05 eV without RPBE)", "signs": "agree"}, "clean": {"rev-vdW-DF2": 0.59, "r²SCAN+rVV10": 0.55, "optB88-vdW": 0.64, "RPBE": 0.75}}, "top_above_the_products_eV": {"covered": {"rev-vdW-DF2": 1.4, "r²SCAN+rVV10": 1.77, "optB88-vdW": 1.47, "RPBE": 1.54, "range": "0.37 eV, 24% of their mean size (0.37 eV without RPBE)"}, "clean": {"rev-vdW-DF2": 1.73, "r²SCAN+rVV10": 1.92, "optB88-vdW": 1.8, "RPBE": 1.8}}, "reaction_energy_eV": {"covered": {"rev-vdW-DF2": -0.45, "r²SCAN+rVV10": -0.77, "optB88-vdW": -0.48, "RPBE": -0.39, "range": "0.38 eV, 73% of their mean size (0.32 eV without RPBE)", "signs": "agree"}, "clean": {"rev-vdW-DF2": -1.08, "r²SCAN+rVV10": -1.31, "optB88-vdW": -1.08, "RPBE": -1.06}}, "rise_of_the_top_from_the_clean_face_eV": {"rev-vdW-DF2": 0.3, "r²SCAN+rVV10": 0.38, "optB88-vdW": 0.27, "RPBE": 0.44, "range": "0.17 eV, 49% of their mean size (0.11 eV without RPBE)", "signs": "agree"}, "rates": {"about": "By transition-state theory, at kT/h over the highest in free energy of the top and the two sides, with no tunnelling, diffusion or count of equivalent paths. Where two fragments meet, a constant is per site, and is to be multiplied by both coverages. The adsorbate's atoms vibrate harmonically on a rigid slab, with imaginary modes and those under 50 cm⁻¹ raised to that, which understates the entropy of what is loosely bound. They leave out the layer's own vibrations and the entropy of its arrangements.", "°C": [200, 300, 400], "forward": {"rev-vdW-DF2_zero_point_change_to_the_top_eV": -0.04, "rev-vdW-DF2_prefactor_over_the_top_at_300_°C_per_s": "2.4e+10", "log10_rate_constant_per_s": {"rev-vdW-DF2": [0.8, 2.4, 3.4], "r²SCAN+rVV10": [0.3, 2.0, 3.1], "optB88-vdW": [0.4, 2.0, 3.1], "RPBE": [-1.3, 0.6, 1.9], "range": [2.1, 1.8, 1.5], "range_without_RPBE": [0.5, 0.4, 0.3]}}, "backward": {"rev-vdW-DF2_zero_point_change_to_the_top_eV": -0.12, "rev-vdW-DF2_prefactor_over_the_top_at_300_°C_per_s": "7.8e+12", "log10_rate_constant_per_s": {"rev-vdW-DF2": [-0.8, 1.6, 3.3], "r²SCAN+rVV10": [-4.7, -1.6, 0.6], "optB88-vdW": [-1.6, 1.0, 2.8], "RPBE": [-2.3, 0.4, 2.3], "range": [3.9, 3.2, 2.7], "range_without_RPBE": [3.9, 3.2, 2.7]}}, "from_the_gas": {"about": "Of an ideal gas that is trapped at every collision, and then either leaves or takes this step, on 15 sites a nm².", "collisions_per_site_and_s_at_10_Pa": [57000.0, 52000.0, 48000.0], "log10_chance_per_collision": {"rev-vdW-DF2": [-10.8, -9.2, -8.1], "r²SCAN+rVV10": [-11.3, -9.6, -8.4], "optB88-vdW": [-11.1, -9.5, -8.3], "RPBE": [-14.1, -11.9, -10.4], "range": [3.3, 2.7, 2.3], "range_without_RPBE": [0.5, 0.4, 0.3]}}}, "in_rev-vdW-DF2": {"apart": {"H2*": "no bond to the slab", "H*": "H to 1 Si"}, "along_the_path": {"before": {"eV_against_the_top_on_the_structures_mesh": -0.91, "parting_H1–H2_Å": 0.75, "bonded": "no bond to the slab"}, "top": {"eV_against_the_top_on_the_structures_mesh": 0.0, "parting_H1–H2_Å": 1.18, "bonded": "H to 1 Si (×2)"}, "after": {"eV_against_the_top_on_the_structures_mesh": -1.09, "parting_H1–H2_Å": 3.32, "bonded": "H to 1 Si (×2)"}}, "at_the_top": {"bonds_to_the_slab_Å": {"H1–Si(s)": [1.64], "H2–Si(l)": [1.67]}, "bader_charge_e": -0.67, "bader_charges_e": {"H1": -0.42, "H2": -0.25}, "work_function_eV": {"the_layer_alone": 5.06, "with_it": 5.05}, "wavenumbers_cm-1": "945i 403 665 732 958 1478", "structure_Å": "H1 0.00 0.00 1.23; H2 0.81 -0.38 2.00; Si(s) 0.17 0.38 -0.36; Si(l) 2.44 -0.56 2.31"}}, "doubts": ["Some of these results are doubtful; see the notes after them."], "notes_on_the_results": {"doubts": ["H* moves distant atoms of the slab or the layer by up to 0.41 Å, so its energy may include a change of the face itself.", "The top moves distant atoms of the slab or the layer by up to 0.55 Å, so its energy may include a change of the face itself."]}, "run_times": ["a search for a fragment's layers with the learned potential PET-MAD (113 atoms): 3,032 s on 16 vCPUs (AMD EPYC).", "anneals by molecular dynamics, and relaxations with a learned potential, and not DFT (99 atoms): 115 s on one shared H100.", "relaxations with a learned potential, and not DFT (99 atoms): 2 s on one shared H100.", "rev-vdW-DF2 relaxation of a slab in our DFT code, 5 runs (99 atoms): 46 to 121 s each on 16 vCPUs (AMD EPYC).", "rev-vdW-DF2 single point on a slab in our DFT code, with a search for lower electronic states, 3 runs (99 to 101 atoms): 16 to 285 s each on 16 vCPUs (AMD EPYC, Intel Xeon).", "a search for a fragment's poses with the learned potential PET-MAD (101 atoms): 209 s on 16 vCPUs (AMD EPYC).", "a search for a step's saddles with the learned potential PET-MAD (101 atoms): 545 s on 16 vCPUs (AMD EPYC).", "rev-vdW-DF2 search for a saddle and its ends in our DFT code, with the learned potential PET-MAD choosing the steps (101 atoms): 1,155 s on 16 vCPUs (Intel Xeon).", "r²SCAN+rVV10 single point on a slab in our DFT code, with a search for lower electronic states, 2 runs (99 to 101 atoms): 166 to 230 s each on 16 vCPUs (AMD EPYC, Intel Xeon).", "optB88-vdW single point on a slab in our DFT code, with a search for lower electronic states, 2 runs (99 to 101 atoms): 54 to 73 s each on 16 vCPUs (AMD EPYC, Intel Xeon).", "RPBE single point on a slab in our DFT code, with a search for lower electronic states, 2 runs (99 to 101 atoms): 26 to 29 s each on 16 vCPUs (AMD EPYC).", "rev-vdW-DF2 force constants of an adsorbate by finite differences in our DFT code (101 atoms): 245 s on 16 vCPUs (Intel Xeon)."]}